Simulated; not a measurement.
{"material": "amorphous Be₀.₈Si₀.₂O₁.₂ on Si", "family": "amorphous insulators on silicon, germanium and other cubic channels", "design": {"channel": "Si", "host": "Be", "guest": "Si", "share": 0.2, "nitrogen": 0}, "what": "band alignment of amorphous Be₀.₈Si₀.₂O₁.₂ and Si(001), as the mean of 10 stacks", "method": "A stack is periodic, with two abrupt interfaces on Si(001), and has no native oxide, interlayer, hydrogen or fixed charge. The insulator has just enough extra anions to take the electrons of the faces' cut bonds. The insulator was melted and quenched between the faces by the learned potential PET-MAD, with every mass set to 25 u, under restraints that keep the channel whole, its back bonds free of anions, the anions apart and the film unpolarised. Then r²SCAN relaxed it for up to about eight steps at one k-point, with the channel's inner planes held, and lined up the two sides by the potentials at their atoms. The insulator's edges are medians over 6 cells of the glass alone, which PET-MAD quenched and r²SCAN relaxed. They are from PBE0 with 1/ε∞ of exact exchange, in one snapshot of PET-MAD's zero-point and 300 K vibrations. The channel's edges are HSE06's at r²SCAN's lattice, with the valence edge raised as spin–orbit coupling raises r²SCAN's. The code is our DFT code, but for the channel's lattice and spin–orbit shift and the glass's ε∞, which are VASP's. The optical permittivity is from r²SCAN in VASP.", "check_against_measurements": {"summary": "This method failed its check, against internal photoemission from one group on 12 channels and photoemission from seven groups on silicon. Between channels, a change in the insulator's conduction edge over the channel's valence edge was 0.68 eV off (root mean square), where 0.5 was allowed and predicting no change gives 0.70. A change of insulator was 0.69 eV off for electrons, against 0.64, and 0.87 for holes, against 0.92. Without silica, both were about twice as far off as predicting no change. Against internal photoemission, the conduction edges of insulators other than silica lay 0.5 eV too low on silicon, on average, and 0.5 eV too high on germanium. Barriers for holes were 0.7 eV too high on average, and Al₂O₃'s and HfO₂'s on silicon 0.9 to 2.3 eV too high. Nine of the alloy channels weren't compared, SiGe among them. The channel's gap, which the barrier for electrons subtracts, is unchecked, as are the density, the permittivity and the bonds.", "properties": {}}, "caveats": ["The potential feels no long-range field, and it sets where the ions near the interface end up, and so the interface's dipole. Melting eight pairs again in r²SCAN moved their mean barriers by up to 0.7 eV, and the standard errors leave that out.", "A stack has a gap if r²SCAN gives it over 0.3 eV at its one k-point. The others are averaged in, and the mean is unsound if they are the majority.", "By our own rule, a cell is partly crystallised if its cations' strongest Bragg peak is over half a perfect crystal's. Glassy ones have 0.15 to 0.4 of it, and some lie between.", "The hybrid's gaps of these glasses can miss those of real films by about 2 eV either way. Silica's is 9.9 eV against a measured 8.9 (Afanas'ev and Stesmans, 2000)."], "percent_of_stacks_with_a_gap": 80.0, "channel_gap_ev": 1.117, "values": {"electron_barrier_ev": 2.344, "hole_barrier_ev": 4.894, "insulator_gap_ev": 8.355, "density_g_cm3": 2.326, "optical_permittivity": 2.467}, "standard_errors_of_sampling": {"electron_barrier_ev": 0.28, "hole_barrier_ev": 0.285, "insulator_gap_ev": 0.097, "density_g_cm3": 0.019, "optical_permittivity": 0.015}, "standard_deviation_between_stacks_ev": 0.874, "with_the_glass_edges_from": {"r2scan": {"electron_barrier_ev": 1.434, "hole_barrier_ev": 2.712}, "hse06": {"electron_barrier_ev": 1.7, "hole_barrier_ev": 3.591}, "dielectric_dependent_pbe0_at_rest": {"electron_barrier_ev": 2.539, "hole_barrier_ev": 5.076}}, "partly_crystallised_but_counted_with_the_rest": {"stacks": "0 of 10", "cells_of_the_glass": "0 of 6"}, "definitions": "The barrier for holes is the channel's valence edge less the insulator's, and that for electrons is the insulator's conduction edge less the channel's. By our own rule, the glass's valence edge passes over one filled level for every 20 anions, which in oxides usually puts it 0.2 to 0.7 eV under the highest, and with nitrogen can put it further. Its conduction edge passes over up to as many empty levels that are spread over fewer than ten atoms.", "run_times": ["r²SCAN and HSE06 on the channel's crystal in our DFT code (8 atoms): 26 s on 16 vCPUs (Intel Xeon).", "melt, quench and vibrations of the glass with PET-MAD, 6 runs (143 atoms): 2,353 to 3,556 s each on 4 vCPUs (AMD EPYC).", "r²SCAN relaxation of the glass in our DFT code, 6 runs (143 atoms): 131 to 321 s each on 16 vCPUs (AMD EPYC, Intel Xeon).", "levels of the glass in our DFT code, once with HSE06 and twice with dielectric-dependent PBE0, 6 runs (143 atoms): 154 to 404 s each on 16 vCPUs (AMD EPYC, Intel Xeon).", "melt and quench of the insulator on the channel with PET-MAD, 10 runs (258 atoms): 730 to 1,785 s each on 16 vCPUs (AMD EPYC, Intel Xeon).", "r²SCAN relaxation of the stack in our DFT code, 10 runs (258 atoms): 112 to 504 s each on 16 vCPUs (AMD EPYC, Intel Xeon)."]}